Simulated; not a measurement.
{"formula": "Pt2Sn3", "space_group": "P6_3/mmc", "property": "lattice thermal conductivity", "of": {"temperature_K": 300}, "method": {"name": "the phonons' Boltzmann equation with three-phonon, four-phonon and isotope scattering but none by electrons, and wave-like tunnelling between branches, on forces from r²SCAN", "program": "The DFT code, phono3py 4.13 and FourPhonon 1.3, with our own scripts for the force constants", "known_error": "In our test on six metals, against the lattice's part in published calculations that have the electrons' scattering, three came within 15% and three were about 2 to 4 times too high, and four carbides and nitrides that we checked for their high values were 4 to 9 times too high."}, "notes": ["The conductivity is a mean over directions, for the perfect lattice as it is at 0 K, whether or not that survives to this temperature.", "The force constants were fitted to the forces in 68 randomly displaced supercells, without the long-range forces of Born charges, which need a gap.", "In r²SCAN the crystal has no gap, or one of under 0.1 eV. Heat that electrons carry, which is most of a good metal's, is left out, and so is their scattering of phonons. In our test, InAs, InSb and black phosphorus, whose calculated gaps are under 0.1 eV, came within 13% of their measured conductivities. Cu, TiC and θ-TaN came within 15% of the lattice's part in published calculations that have that scattering, but W was 4 times as high. Al was about 2 to 3.5 times as high as published even without it. TiN, HfN, TaC and NbC, which were checked for their high values, were 4 to 9 times as high as published lattice parts.", "The strongest bonds set the cubic forces' share, which says little of a loosely held atom.", "The carriers' medians are weighted by the heat that each mode carries, and that of the free path needn't be the product of the other two. These medians follow whichever modes still carry the heat, so more scattering can raise them.", "Branches are counted from the lowest at each wavevector.", "The phonons' mesh has 845 wavevectors, and a listed mode's share of the heat is that of all its equivalent wavevectors together. The modes nearest Γ also stand for the longer waves that the mesh misses, so their shares, and those of the lowest frequencies, depend on the mesh.", "Tunnelling between branches is in the conductivity, and is left out of the shares of the heat and of the medians. Tunnelling isn't calculated again for any figure in grains, with one isotope or without four-phonon scattering.", "The grains' walls are taken to scatter every phonon.", "The heat capacity and the diffusivity too are the vibrations' alone.", "The supercells' electrons are smeared by 0.2 eV, which weakens any anomaly that comes from the Fermi surface.", "Wavevectors q are in the reciprocal axes of the conventional cell.", "The values leave out spin–orbit coupling."], "structure": {"cell": {"a": 4.37, "c": 13.06}, "sites": [["Pt", "4f", "1/3", "2/3", 0.1429], ["Sn", "2b", 0, 0, 0.25], ["Sn", "4f", "1/3", "2/3", 0.571]], "relaxed_in": "r²SCAN", "starting_structure": "a measured one from the Crystallography Open Database"}, "values": {"conductivity_W_per_m_K": 1.5, "conductivity_by_axis_W_per_m_K": {"a": 1.6, "b": 1.6, "c": 1.1}, "isotopically_pure_conductivity_W_per_m_K": 1.5, "conductivity_in_100_nm_grains_W_per_m_K": 1.2, "lattice_thermal_diffusivity_mm2_per_s": 0.79, "isochoric_heat_capacity_MJ_per_m3_K": 1.86, "heat_carriers": {"median_free_path_nm": 13, "median_speed_km_per_s": 1.6, "median_lifetime_ps": 5.9, "percent_of_heat_capacity_that_carries_half_the_heat": 1.3}, "frequency_below_which_heat_is_carried_cm-1": {"50%": 43, "90%": 81}, "percent_of_heat_by_frequency_cm-1": {"0 to 20": 14, "20 to 40": 31, "40 to 60": 22, "60 to 80": 23, "80 to 100": 5, "100 to 120": 1, "over 120": 4}, "percent_of_heat_by_branch": {"1": 15, "2": 15, "3": 18, "4": 9, "5": 8, "6": 4, "7 to 30": 31}, "modes_that_carry_the_most_heat": [{"branch": 3, "at": "q = (1/13, 0, 0)", "equivalent_wavevectors": 6, "frequency_cm-1": 25, "speed_km_per_s": 3.6, "lifetime_ps": 26, "percent_of_heat": 6.6}, {"branch": 1, "at": "q = (1/13, 0, 0)", "equivalent_wavevectors": 6, "frequency_cm-1": 11, "speed_km_per_s": 1.6, "lifetime_ps": 99, "percent_of_heat": 4.8}, {"branch": 3, "at": "q = (0, 0, 1/5)", "equivalent_wavevectors": 2, "frequency_cm-1": 21, "speed_km_per_s": 4.1, "lifetime_ps": 54, "percent_of_heat": 4.5}, {"branch": 2, "at": "q = (1/13, 0, 1/5)", "equivalent_wavevectors": 12, "frequency_cm-1": 18, "speed_km_per_s": 2.0, "lifetime_ps": 35, "percent_of_heat": 4.3}, {"branch": 4, "at": "q = (1/13, 0, 1/5)", "equivalent_wavevectors": 12, "frequency_cm-1": 31, "speed_km_per_s": 3.5, "lifetime_ps": 11, "percent_of_heat": 4.0}, {"branch": 5, "at": "q = (1/13, 1/13, 0)", "equivalent_wavevectors": 6, "frequency_cm-1": 42, "speed_km_per_s": 3.3, "lifetime_ps": 14, "percent_of_heat": 2.1}, {"branch": 10, "at": "q = (1/13, 0, 2/5)", "equivalent_wavevectors": 12, "frequency_cm-1": 63, "speed_km_per_s": 3.1, "lifetime_ps": 7.4, "percent_of_heat": 1.6}, {"branch": 5, "at": "q = (1/13, 1/13, 1/5)", "equivalent_wavevectors": 12, "frequency_cm-1": 45, "speed_km_per_s": 3.0, "lifetime_ps": 6.7, "percent_of_heat": 1.6}], "heat_capacity_weighted_anharmonic_linewidth_percent_of_frequency": 3.5, "cubic_forces_at_classical_thermal_displacements_percent_of_harmonic": 22, "four_phonon_percent_of_heat_carrying_phonons_scattering": 14, "tunnelling_percent_of_conductivity": 6}, "ground_state": {"method": "r²SCAN", "program": "dft", "energy_above_hull_meV_per_atom": 0, "magnetic_order": "none"}, "notes_on_the_results": {"notes": ["The conductivity would be 17% higher without four-phonon scattering, and 2% lower in the relaxation-time approximation.", "Our own correction for the longest sound waves, which phono3py's mesh samples poorly, gives 11% of the conductivity.", "A separate calculation of its harmonic spectrum, by frozen waves, found no imaginary mode at its own wavevectors."]}, "run_times": {"this_property": ["Drawing of randomly displaced supercells: 1 s on 4 vCPUs (AMD EPYC).", "r²SCAN single point, 72 runs: from 17 s (30 atoms, 36 k-points) to 2.5 min (50 atoms, 48 k-points) on 16 vCPUs, summing to 60 min.", "phono3py and FourPhonon, phonon Boltzmann transport with three-phonon scattering and randomly sampled four-phonon processes, after a fit of force constants to given forces (10 atoms, 845 three-phonon q-points): 2.3 min on 16 vCPUs (Intel Xeon).", "Together these used 17 vCPU-hours."]}}